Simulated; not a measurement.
{"formula": "Mn2SiO4", "space_group": "Pnma", "property": "relaxed structure and ground state", "method": {"name": "PBE", "program": "VASP 6.6.1", "in_general": "The crystal is relaxed with density functional theory in VASP, a plane-wave PAW code, using PBE, a GGA functional, with spin. DFT starts from a learned potential's guess (PET-MAD or PET-OMat) where that lies near the starting structure, and from the starting structure too where the guess goes far. A few collinear magnetic orders are tried wherever a moment survives, and the relaxation keeps the starting symmetry unless such an order lowers it. All this is at 0 K, for perfectly ordered crystals, without zero-point energy, spin–orbit coupling, a Hubbard U or long-range dispersion forces. VASP gives the energies, forces and stresses, and our own optimiser moves the atoms and the cell, with the stress corrected for the finite cutoff."}, "caution": "Some of these results are doubtful; see the notes after them.", "values": {"volume_Å3_per_atom": 11.79, "density_g_per_cm3": 4.06, "formation_energy_eV_per_atom": -1.936, "band_gap_eV": 1.41, "least_direct_gap_eV": 1.41, "magnetic_order": "antiferromagnetic", "net_spin_moment_μB_per_formula_unit": 0.0, "largest_atomic_spin_moment_μB": 4.14}, "structure": {"cell": {"a": 10.642, "b": 6.293, "c": 4.931}, "sites": [["Mn", "4a", 0, 0, 0], ["Mn", "4c", 0.2169, 0.25, 0.4839], ["Si", "4c", 0.4032, 0.25, 0.9259], ["O", "4c", 0.0477, 0.25, 0.7117], ["O", "4c", 0.4057, 0.25, 0.2578], ["O", "8d", 0.1641, 0.5396, 0.2853]], "relaxed_in": "PBE", "starting_structure": "a measured one from the Crystallography Open Database", "before_relaxation": {"space_group": "Pnma", "cell": {"a": 10.6, "b": 6.258, "c": 4.903}, "sites": [["Mn", "4a", 0, 0, 0], ["Mn", "4c", 0.2197, 0.25, 0.488], ["Si", "4c", 0.4034, 0.25, 0.9275], ["O", "4c", 0.044, 0.25, 0.711], ["O", "4c", 0.4069, 0.25, 0.2577], ["O", "8d", 0.1636, 0.5417, 0.2874]]}}, "measured": ["Measured at an unlisted temperature: a = 10.600 Å, b = 6.258 Å and c = 4.903 Å (Yamazaki and Toraya, Journal of Applied Crystallography, 1999; COD 9015849). The relaxed volume is 1.5% larger. In the measured cell, the relaxed fractional coordinates put every atom within 0.04 Å of its measured place."], "notes_on_the_results": {"notes": ["Relaxed Mn₂SiO₄: space group Pnma, 28 atoms in the primitive cell, 11.79 Å³ per atom, 4.06 g/cm³", "Neighbours: Mn1 has 6 O (2 at 2.18, 2 at 2.22 and 2 at 2.26 Å) [MnO₆ octahedron, angles 72 to 108°]. Mn2 has 6 O at 2.12 to 2.36 Å [MnO₆ octahedron, uneven bonds, angles 68 to 116°]. Si has 4 O (1 at 1.64, 2 at 1.66 and 1 at 1.68 Å) [SiO₄ tetrahedron, angles 103 to 115°]. O1 has 1 Si at 1.68 Å and 3 Mn (1 at 2.12 and 2 at 2.18 Å). O2 has 1 Si at 1.64 Å and 3 Mn (2 at 2.22 and 1 at 2.30 Å). O3 has 1 Si at 1.66 Å and 3 Mn (1 at 2.14, 1 at 2.26 and 1 at 2.36 Å). The shortest Mn–Si distance is 2.82 Å, Mn–Mn 3.15 Å and Si–Si 3.83 Å.", "Formation energy: −1.936 eV per atom, from α-Mn (space group I-43m, taken as ferrimagnetic, unlike the real metal), Si (space group Fd-3m) and O₂ molecules.", "Magnetism: antiferromagnetic, with no net moment. Spins are parallel out to 3.40 Å, and opposed in all of the Mn1–Mn2 pairs at 3.67 Å and in all at 3.78 Å. The spins form alternating (001) layers, 2.5 Å apart. The moments within atomic spheres, whose radii are about 0.4 of each atom's shortest bond and so grow with it, are Mn1 ±4.14, Mn2 ±4.08, O1 ±0.04, O2 ±0.08 μB.", "This is the lowest state found from 35 collinear starts. On the structure relaxed from parallel spins, rougher runs with fewer k-points give the states these energies in meV per Mn, by the share of pairs that are opposed: all of Mn1–Mn1 at 3.15 Å, half of Mn1–Mn2 at 3.71 Å, all of Mn1–Mn1 at 5.86 Å and all at 5.91 Å, −61; all of Mn1–Mn1 at 3.15 Å, half of Mn1–Mn2 at 3.71 Å, all of Mn1–Mn1 at 5.86 Å and none at 5.91 Å, −60; this order (none of Mn1–Mn1 at 3.15 Å and all of Mn1–Mn2 at 3.71 Å), −60; parallel, 0. With each relaxed and with the full k-points, this state lies 64 meV per Mn below parallel spins. The order that is lowest in the list has no final run to set against this one, so the pattern of the opposed spins is in doubt. The list leaves out further states, from −59 up.", "By our own fit to the orders' energies, the Mn1–Mn1 pairs at 3.15 Å favour opposed spins, yet this order has them parallel. So a non-collinear order, which this search leaves out, is likely to be lower.", "Band gap (PBE): 1.41 eV, direct, at Γ. The valence bands are as high at the zone-boundary point k = (0.5, 0, 0), to within 0.01 eV. Here k is in the reciprocal axes of the conventional cell."], "on_the_method": {"caveats": ["The order that is lowest in the list has no final run to set against this one, so the pattern of the opposed spins is in doubt."]}}, "run_times": {"this_calculation": ["The learned potential PET-OMat, first guess at the structure, which DFT may not use (28 atoms): 11 s on 4 vCPUs (Intel Xeon).", "VASP, PBE single point, 39 runs (spin-polarised): from 51 s (28 atoms, 18 k-points, light settings) to 5.1 min (28 atoms, 60 k-points) on 32 vCPUs, summing to 82 min.", "The learned potential PET-OMat, finite-difference Hessian to precondition DFT's relaxation, 3 runs (28 atoms): 10 to 15 s each on 4 vCPUs (AMD EPYC), summing to 38 s.", "VASP, PBE relaxation, 3 runs (28 atoms, spin-polarised, 3 steps): from 3.2 min to 7.0 min (both of those: 18 k-points) on 32 vCPUs, summing to 16 min.", "VASP, PBE single point with band energies (28 atoms, 72 k-points, bands at 124 k-points, spin-polarised): 21 min on 32 vCPUs (Intel Xeon).", "Together these used 64 vCPU-hours."]}}